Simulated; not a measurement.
{"formula": "Cu2ZnSiSe4", "space_group": "Pmn2_1", "property": "point defect", "of": {"defect": "Cu on Zn's site"}, "method": {"name": "DD-RSH-CAM supercell at one k-point, with the atoms relaxed from where r²SCAN left them after a search in PBEsol, and corrected for its size, with r²SCAN's changes of energy in a larger supercell of 160 atoms", "program": "VASP 6.6.1, with our DFT code for the band gap and the permittivities, and pydefect 0.10.1 for the correction", "known_error": "This sort of defect wasn't checked systematically, but donors' levels deeper than 0.1 eV were 0.4 eV from measured ones on average, and anion vacancies' 0.2 eV; those tests had no larger supercell and no relaxation in the hybrid."}, "notes": ["Charges from +1 to −3 were calculated, in a supercell of 64 atoms whose images lie 12.1 Å apart. There, at one mean-value k-point, away from Γ, VASP relaxed 20 defect structures with PBEsol, and then, with r²SCAN, the best at each charge that the defect held. A relaxation stops, often at its first step in the second functional, once it is predicted to gain under 4 meV more in the first or 8 meV in the second, and that gain is counted. One that runs out of steps may have up to 50 meV left. The size correction (after Kumagai and Oba) uses a static permittivity of 9.5 to 10.4 by axis.", "The remaining notes are on the crystal's structure and ground state.", "r²SCAN puts Cu's and Ag's filled d levels too high, so such a compound's gap is typically 0.6 to 1.1 eV too narrow, and can close."], "caution": "Some of these results are doubtful; see the notes after them.", "structure": {"cell": {"a": 7.738, "b": 6.772, "c": 6.452}, "sites": [["Cu", "4b", 0.2478, 0.1732, 0], ["Zn", "2a", 0, 0.3484, 0.4898], ["Si", "2a", 0, 0.6687, 0.9899], ["Se", "2a", 0, 0.3493, 0.8726], ["Se", "2a", 0, 0.6813, 0.3471], ["Se", "4b", 0.2399, 0.8369, 0.8703]], "relaxed_in": "r²SCAN", "starting_structure": "a calculated one from the Materials Project"}, "values": {"stable_charges": null, "transition_levels": null}, "ground_state": {"method": "r²SCAN", "program": "our DFT code", "energy_above_hull_meV_per_atom": 4, "magnetic_order": "none"}, "notes_on_the_results": {"notes": ["VASP then relaxed the perfect cell and two of the defect's structures in DD-RSH-CAM, on the same lattice. The perfect cell's atoms moved by up to 0.05 Å, which gained 0.38 eV, and the defect's structures were given the same moves beforehand. The valence-band top is the perfect cell's highest level, moved by r²SCAN's step from its k-point to the true top. The gap of 2.39 eV is DD-RSH-CAM's by our DFT code on r²SCAN's structure, plus the 0.17 eV by which relaxing widened it at the cell's k-point. DD-RSH-CAM's share of exact exchange falls from 100% at short range to 12% at long range, which is the inverse of the crystal's electronic permittivity, and is half way between at 0.4 Å. In our tests DD-RSH-CAM gives Cu₂O its measured gap, but makes those of CuCl, CuBr and CuI 0.5 to 0.8 eV too wide.", "With r²SCAN, VASP also relaxed the states that are stable or nearly so in a larger supercell, of 160 atoms whose images lie 15.5 Å apart, and corrected them likewise. That changed their energies by 0.00 eV at 0 and −0.01 eV at −1. DD-RSH-CAM wasn't run in that cell, and its energies at those charges are given the same changes.", "Its levels in DD-RSH-CAM aren't settled, since at a charge of 0 a carrier has a wide orbital, which in so small a cell gains up to 0.2 eV too much by exchange with itself.", "Counting from the valence-band top, the study from r²SCAN's energies, in HSE06's gap of 1.7 eV, has (0/−1) shallow, about 0.071 eV from the valence-band top by a hydrogen-like model.", "These further numbers aren't settled. By DD-RSH-CAM's own states, at 0 and −1, (0/−1) lies 0.31 eV above the valence-band top. The energy of so spread a hole depends on the cell. At its one k-point, the perfect crystal's highest filled level lies 0.14 eV below the valence-band top, and the hole gains up to 0.21 eV by exchange with itself.", "Another form of this crystal is 4 meV per atom lower, so this one may be unstable to a distortion that this supercell can't hold."]}, "run_times": {"this_property": ["Our DFT code, r²SCAN DFPT permittivity and Born charges with their ground state (16 atoms, 72 k-points, further k-points of its own for the field's response): 8 s on one H100 GPU.", "Our DFT code, RPA@r²SCAN dielectric matrix at one q-point with its ground state (16 atoms, 2 k-points, 1,410 empty bands, 150 eV screening cutoff): 47 s on 16 vCPUs (AMD EPYC).", "Our DFT code, DD-RSH-CAM single point (16 atoms, 54 k-points): 4.4 min on 16 vCPUs (AMD EPYC).", "Our DFT code, DD-RSH-CAM's screened stand-in single point with band energies (16 atoms, 54 k-points, bands at 3 k-points): 5.9 min on 16 vCPUs (AMD EPYC).", "Our DFT code, r²SCAN single point (16 atoms, 36 k-points): 20 s on 4 vCPUs (AMD EPYC).", "Our DFT code, HSE06 single point with band energies (16 atoms, 54 k-points, bands at 3 k-points): 4.3 min on 16 vCPUs (AMD EPYC).", "Our DFT code, r²SCAN single point with band energies (16 atoms, 54 k-points, bands at 4 k-points): 31 s on 4 vCPUs (Intel Xeon).", "Our DFT code, r²SCAN DFPT Γ-point phonons, permittivity and Born charges with their ground state (16 atoms, 72 k-points, further k-points of its own for the field's response): 24 min on 4 vCPUs (Intel Xeon Platinum 8259CL).", "pydefect, finite-size charge corrections, 21 runs: 2 to 3 s each on 4 vCPUs, summing to 45 s.", "Its runs, timed or not, include those on the perfect crystal, and the semilocal search for the defect's structures."]}}